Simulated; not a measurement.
{"formula": "CaInF5", "space_group": "C2/c", "property": "point defect", "of": {"defect": "Zr on In's site"}, "method": {"name": "r²SCAN supercell at one k-point, searched from several starting structures in PBEsol, relaxed in VASP, given its energies by single points in our DFT code, corrected for its size, and set against HSE06's band edges", "program": "VASP 6.6.1 for the supercells' structures, with our DFT code for their energies, our DFT code for the band edges and the permittivity, and pydefect 0.10.1 for the correction", "known_error": "Twenty donors' levels were 0.15 eV from measured ones on average, but the seven deeper than 0.1 eV were 0.4 off and the worst 1.4; formation energies were 0.5 eV off for Schottky and Frenkel pairs, nearly all in halides, and a like calculation of neutral oxygen vacancies was 0.8 eV off. All those tests but the oxygen vacancies' had VASP's energies for the supercells, and not our DFT code's. The cells weren't relaxed again in our DFT code, which would usually change the energies only slightly."}, "notes": ["Charges from +1 to −1 were calculated, in a supercell of 70 atoms whose images lie 10.4 Å apart. There, at one mean-value k-point, away from Γ, VASP relaxed 13 defect structures with PBEsol, and then, with r²SCAN, the best at each charge that the defect held. A relaxation stops, often at its first step in the second functional, once it is predicted to gain under 4 meV more in the first or 8 meV in the second, and that gain is counted. One that runs out of steps may have up to 50 meV left. The size correction (after Kumagai and Oba) uses a static permittivity of 4.7 to 9.2 by axis.", "Where Zr has a partly filled d or f shell, its levels are less sure, since r²SCAN misplaces such a shell.", "Each charge's spin was chosen at a k-point that splits degenerate levels, and in PBEsol unless another came close there, so a higher one may be the true one. Only the nearest neighbours are listed, so longer bonds may be left out. HSE06 often makes so wide a gap too narrow, by a few tenths of an eV or, in the widest, by over 2 eV, so levels may lie further from one edge or both than is given, and one just inside the true gap may be missed. The edges' error also passes into the formation energies of charged states, and of those with a shallow or localised carrier.", "The remaining notes are on the crystal's structure and ground state.", "The gap of a halide in r²SCAN is typically 25 to 35% too narrow, by our tests."], "caution": "Some of these results are doubtful; see the notes after them.", "structure": {"cell": {"a": 9.325, "b": 6.735, "c": 7.945, "beta": 115.2}, "sites": [["Ca", "4e", 0, 0.4613, 0.25], ["In", "4a", 0, 0, 0], ["F", "4e", 0, 0.1044, 0.25], ["F", "8f", 0.0122, 0.3052, 0.9661], ["F", "8f", 0.2397, 0.025, 0.6255]], "relaxed_in": "r²SCAN", "starting_structure": "a calculated one, made by putting other elements into a structure from the Materials Project or the Crystallography Open Database and relaxing it with the learned potential PET-OMat"}, "values": {"host_band_gap_eV": 7.37, "stable_charges": [1], "further_charges_may_be_stable": true, "transition_levels": [], "formation_energy_with_fermi_level_at_valence_band_top_eV": {"+1": -4.62}, "formation_energy_with_fermi_level_in_mid_gap_eV": -0.93, "growth_for_these_energies": {"favours_the_defect": "most", "chemical_potentials_from_elements_at_0_K_eV": {"Zr": -5.66, "In": -0.05}, "in_equilibrium_with": ["the phases into which the crystal would decompose, in its place", "solid CaF₂ from the Materials Project", "solid InF₃ from the Materials Project", "solid InF₂ from Alexandria", "solid Ca₅Zr₃F₂₂ from the Materials Project"]}}, "ground_state": {"method": "r²SCAN", "program": "our DFT code", "energy_above_hull_meV_per_atom": 32, "magnetic_order": "none"}, "notes_on_the_results": {"notes": ["Aligned by the mean electrostatic potential, HSE06's valence-band top lies 1.06 eV below r²SCAN's, and its conduction-band bottom 0.37 eV above r²SCAN's, whose gap is 5.95 eV with the supercell's settings. Unless it is said below, a deep level stays put while those edges move, so its depth changes by that edge's shift.", "The formation energies and levels are from single points in our DFT code with r²SCAN, at the same k-point, on the structures that VASP relaxed: the perfect cell's and the defect's at charges of +1, 0 and −1. The elements' energies are our DFT code's too, as the chemical potentials are. The structures, the spins, the orbitals that decide which states count and the relaxation that follows a capture are VASP's. So are r²SCAN's own gap and band edges above.", "At a charge of +1, it has 6 F at 2.00 to 2.05 Å, where In had 6 F at 2.03 to 2.11 Å. At a charge of −1, it has 6 F at 2.02 to 2.17 Å, where In had 6 F at 2.03 to 2.11 Å, and 2 F atoms have moved 1.6 to 1.9 Å off their sites.", "These energies put the crystal 32 meV per atom above its competing phases of other formulas, so it is taken as level with them, which narrows the chemical potentials' range or fixes them.", "The following capture's numbers are only for information, and aren't settled, since the energy of one of its two charges isn't. At a charge of −1 the defect can capture a hole from the valence-band top, which frees 5.69 eV. The atoms then move, by 5.4 amu^½ Å in mass-weighted distance, and give 2.04 eV to phonons, so the emission peaks at 3.65 eV. Of that relaxation, 0.60 eV is the correction for the cell's size, mostly for the ions' polarisation beyond it. The motion and its forces are only those within the cell. By the forces that set off that motion, the phonons' mean energy is 44 meV, and so the Huang–Rhys factor is 47. That makes the band 0.70 eV wide at half its height in the cold, and 0.85 eV at 300 K. The two states' parabolas cross 1.6 eV up, which is the classical barrier to capture without light. Any error in HSE06's gap passes into these energies. This capture is at the level (0/−1), 5.69 eV above the valence-band top and 1.68 eV below the conduction-band bottom. That isn't among the levels above, since the state at a charge of 0 misses being stable by 0.42 eV where it comes nearest. In that state, with one unpaired electron and 52% of the atoms' spin on one In, it has 6 F at 1.99 to 2.11 Å, where In had 6 F at 2.03 to 2.11 Å, and 2 F atoms have moved 1.4 to 1.5 Å off their sites.", "At a charge of −1, but for the move of the conduction-band bottom to HSE06's, electrons are bound hardly more deeply than in the perfect crystal, if at all, and may lie on the host. So that charge isn't counted. Whether a charge more negative than +1 is stable isn't known, since that turns on an energy that this method can't give.", "These numbers aren't settled, and are only for information. With the Fermi level at the valence-band top, the formation energy came out at 1.92 eV at a charge of 0 and 7.61 eV at −1. Counted from the valence-band top, the runs put the level (+1/−1) at 6.11 eV.", "F₂ is taken as no richer than at 1000 K and 1 bar, and all else is at 0 K. With the Fermi level less than 4.62 eV above the valence-band top its energy is below zero, so it would form until it had pushed the Fermi level back.", "Another form of this crystal is 1 meV per atom lower, so this one may be unstable to a distortion that this supercell can't hold."]}, "run_times": {"this_property": ["Our DFT code, r²SCAN single point (14 atoms, 48 k-points): 11 s on 4 vCPUs (Intel Xeon).", "Our DFT code, HSE06 single point with band energies (14 atoms, 30 k-points, bands at 2 k-points): 34 s on 16 vCPUs (AMD EPYC).", "Our DFT code, r²SCAN single point with band energies (14 atoms, 98 k-points, bands at 4 k-points): 17 s on 4 vCPUs (Intel Xeon).", "Our DFT code, r²SCAN DFPT Γ-point phonons, permittivity and Born charges with their ground state (14 atoms, 48 k-points, further k-points of its own for the field's response): 26 s on 16 vCPUs (AMD EPYC).", "pydefect, finite-size charge corrections, 13 runs: 2 s each on 4 vCPUs (Intel Xeon), summing to 26 s.", "Our DFT code, r²SCAN single point, 4 runs (70 atoms, 1 k-point): from 17 s to 40 s (spin-polarised) on 4 vCPUs (Intel Xeon), summing to 97 s.", "Its runs, timed or not, include those on the perfect crystal, and any on an element, but not those behind its hull of competing phases."]}}